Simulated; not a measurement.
{"formula": "Ba3Se2S", "space_group": "C2/c", "property": "band gap", "method": {"name": "HSE06, without phonons or spin–orbit coupling, but for the values that name the coupling", "program": "dft", "known_error": "In our tests on 150 semiconductors to which it gave 1 to 4 eV, HSE06 missed the measured gap by 0.3 eV on average, and was up to about 1 eV too narrow in ionic ones."}, "notes": ["The change that spin–orbit coupling makes to the gap is from HSE06 made self-consistent with it.", "In our tests on 16 gaps under 4 eV, HSE06 with the coupling was 0.2 eV narrower than measured on average, and it can be 1 eV narrower in an ionic crystal.", "Coordinates of k are in the reciprocal axes of the conventional cell."], "values": {"band_gap_eV": 2.87, "gap_type": "indirect", "valence_top_at": "Γ", "conduction_bottom_at": "zone-boundary point k = (0, 1, 0)", "least_direct_gap_eV": 3.06, "least_direct_gap_at": "zone-boundary point k = (0.5, 0.5, −0.5)", "band_gap_with_spin_orbit_eV": 2.74, "least_direct_gap_with_spin_orbit_eV": 2.92}, "structure": {"cell": {"a": 8.008, "b": 13.87, "c": 8.002, "beta": 109.45}, "sites": [["Ba", "4c", 0.25, 0.25, 0], ["Ba", "8f", 0.2422, 0.0808, 0.5011], ["Se", "4e", 0, 0.2512, 0.25], ["Se", "4e", 0, 0.5832, 0.25], ["S", "4e", 0, 0.916, 0.25]], "relaxed_in": "r²SCAN+rVV10", "starting_structure": "a calculated one from the Alexandria database"}, "ground_state": {"method": "r²SCAN+rVV10", "program": "dft", "energy_above_hull_meV_per_atom": 6, "band_gap_eV": 2.34, "magnetic_order": "none"}, "run_times": {"this_property": ["HSE06 single point with band energies, 2 runs (12 atoms): 17 s (8 k-points, bands at 3 k-points) and 35 s (3×3×3 k-mesh, bands at 5 k-points) on 16 vCPUs (Intel Xeon).", "r²SCAN+SOC single point with band energies (12 atoms, 20 k-points, with a search for the band edges over many further k-points): 25 s on 16 vCPUs (Intel Xeon).", "HSE06+SOC single point (12 atoms, 8 k-points): 78 s on 16 vCPUs (Intel Xeon).", "r²SCAN single point, 2 runs (12 atoms): 20 s (3×3×3 k-mesh) and 34 s (96 k-points) on 4 vCPUs (Intel Xeon).", "r²SCAN single point with band energies, 2 runs (12 atoms, 3×3×3 k-mesh): 13 s (bands at 47 k-points) and 26 s (bands at 75 k-points) on 16 vCPUs (Intel Xeon).", "r²SCAN single point with band energies (12 atoms, 3×3×3 k-mesh, bands at 17 k-points): 26 s on 4 vCPUs (Intel Xeon).", "Together these used 57 vCPU-minutes."]}}